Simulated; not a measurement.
{"formula": "Sr2CoO2Br2", "space_group": "I4/mmm", "property": "Bader charges", "method": {"name": "r²SCAN+U+rVV10 (U = 2.3 eV on Co), with Bader's analysis of the density", "program": "our DFT code", "known_error": "In our tests on over 100 crystals, our DFT code's and VASP's mean charges of an element differed by 0.01 e in the median, and by about 0.3 e at most, in perchlorates, where our DFT code's match a calculation with all the electrons."}, "notes": ["A Bader charge is not an oxidation state: in a salt it's usually smaller, and in an alloy it also counts how the atoms share the space.", "Our own script averages the atoms' charges, and gives any maximum of the density on a bond between two like atoms of a non-metal or metalloid to those atoms.", "The remaining notes are on the crystal's structure and ground state.", "In our tests on oxides, the gap in r²SCAN with a U missed measured ones by 0.5 eV on average, and was about as often too wide as too narrow.", "r²SCAN+U+rVV10 can choose the wrong magnetic order, or give one to a crystal that really has none."], "caution": "The crystal's structure or ground state is in some doubt; see the notes after the results.", "structure": {"cell": {"a": 4.075, "c": 16.321}, "sites": [["Sr", "4e", 0, 0, 0.401], ["Co", "2a", 0, 0, 0], ["O", "4c", 0, 0.5, 0], ["Br", "4e", 0, 0, 0.1777]], "relaxed_in": "r²SCAN+U+rVV10 (U = 2.3 eV on Co)", "starting_structure": "a calculated one from the Materials Project"}, "values": {"mean_charges_e": {"Sr": 1.57, "Co": 1.25, "O": -1.41, "Br": -0.78}, "mean_basin_volumes_Å3": {"Sr": 16.9, "Co": 10.1, "O": 13.0, "Br": 32.8}}, "ground_state": {"method": "r²SCAN+U+rVV10", "program": "our DFT code", "energy_above_hull_meV_per_atom": 0, "magnetic_order": "antiferromagnetic"}, "notes_on_the_results": {"notes": ["The remaining notes are on the crystal's structure and ground state.", "The crystal's strongest bonds, judged by their lengths, formed layers before its relaxation, and now form a three-dimensional network."]}, "run_times": {"this_property": ["Our DFT code, r²SCAN+U+rVV10 single point with Bader charges (14 atoms, 160 k-points, spin-polarised): 20 s on 16 vCPUs (AMD EPYC)."]}}